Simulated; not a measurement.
{"formula": "ZrNbTc2", "space_group": "P4/mmm", "property": "relaxed structure and formation energy", "method": {"name": "r²SCAN", "program": "dft", "known_error": "On alloys and other crystals with few anions or none in our tests, it missed measured formation enthalpies by 0.05 eV per atom and volumes by 1.5% on average. Its competing phases and elements may have used any of our builds. Put on one zero, their energies agreed within 0.13 meV per atom in nine of ten, but about one magnetic run in fifty ended in another state."}, "notes": ["A learned potential took the relaxation's first steps, and DFT finished it. No distortion of lower symmetry was looked for, except any that an order of spins or orbitals brings, so the crystal may be unstable against one.", "The hull is built from a list of measured and predicted phases of these elements, in the same method. Most of those were relaxed by a learned potential and then loosely by DFT, which in a few left the potential's cell as it was.", "In our tests the cohesive energies of 22 transition metals missed by 0.4 eV per atom on average, and a compound carries its elements' errors in proportion.", "The density takes Tc's mass number as 98.", "The states at the Fermi level are averaged over about 0.1 eV.", "The formation energy is relative to ω-Zr (lower in r²SCAN than its usual form), bcc Nb and hcp Tc.", "Technetium has no stable isotope, so this crystal is radioactive."], "structure": {"cell": {"a": 3.217, "c": 6.483}, "sites": [["Zr", "1a", 0, 0, 0], ["Nb", "1b", 0, 0, 0.5], ["Tc", "2h", 0.5, 0.5, 0.261]], "relaxed_in": "r²SCAN", "before_relaxation": {"source": "a calculated one from the Open Quantum Materials Database", "space_group": "P4/mmm", "cell": {"a": 3.231, "c": 6.507}, "sites": [["Zr", "1a", 0, 0, 0], ["Nb", "1b", 0, 0, 0.5], ["Tc", "2h", 0.5, 0.5, 0.2604]]}}, "values": {"formation_energy_eV_per_atom": -0.434, "energy_above_hull_meV_per_atom": 0, "cohesive_energy_eV_per_atom": 6.59, "band_gap_eV": 0.0, "states_at_fermi_level_per_eV_per_atom": 0.69, "unenhanced_sommerfeld_coefficient_mJ_per_K2_per_mol_of_atoms": 1.64, "density_g_per_cm3": 9.4, "volume_Å3_per_atom": 16.78, "magnetic_order": "none", "dimensions_of_bonding": 3, "is_polar": false, "nearest_neighbours_Å": {"Nb–Tc": 2.75, "Zr–Tc": 2.84}, "neighbours": {"Zr": "8 Tc at 2.84 Å, 4 Zr at 3.22 Å and 2 Nb at 3.24 Å", "Nb": "8 Tc at 2.75 Å, 4 Nb at 3.22 Å and 2 Zr at 3.24 Å", "Tc": "4 Nb at 2.75 Å, 4 Zr at 2.84 Å and 5 Tc (1 at 3.10 and 4 at 3.22 Å)"}, "lowest_mixture_of_other_formulas": [{"formula": "Zr2NbTc3", "space_group": "Cmmm", "share_of_atoms": 0.5, "formation_energy_eV_per_atom": -0.42, "structure_is_from": "Alexandria"}, {"formula": "ZrNb2Tc3", "space_group": "P4/mmm", "share_of_atoms": 0.5, "formation_energy_eV_per_atom": -0.44, "structure_is_from": "OQMD"}], "energy_above_that_mixture_meV_per_atom": -5}, "notes_on_the_results": {"notes": ["Another structure of this formula, one from the Materials Project in space group Fm-3m, lies 9 meV per atom above the crystal.", "The relaxed crystal is itself among the listed phases, one from OQMD.", "No lower state came from starting with parallel spins."]}, "run_times": {"relaxation_and_ground_state": ["The learned potential PET-MAD, first guess at the structure, which DFT may not use (4 atoms): 13 s on 4 vCPUs (AMD EPYC).", "r²SCAN single point, 4 runs (4 atoms): from 2 s (486 k-points, light settings) to 5 s (486 k-points, spin-polarised, light settings) on 4 vCPUs (AMD EPYC), summing to 16 s.", "r²SCAN relaxation (4 atoms, 512 k-points, 6 steps): 6 s on 4 vCPUs (AMD EPYC).", "r²SCAN relaxation (4 atoms, 3,150 k-points, 6 steps): 13 s on 16 vCPUs (Intel Xeon).", "r²SCAN single point with band energies (4 atoms, 648 k-points, bands at 277 k-points): 4 s on 4 vCPUs (AMD EPYC).", "Together these used 6.1 vCPU-minutes."]}}